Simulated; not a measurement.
{"formula": "Si2(CN2)N2", "space_group": "Aea2", "property": "point defect", "of": {"defect": "Cr on C's site"}, "method": {"name": "HSE06 supercell at one k-point, with the atoms relaxed from where r²SCAN left them after a search in PBEsol, and corrected for its size, with r²SCAN's changes of energy in a larger supercell of 168 atoms", "program": "VASP 6.6.1, with our DFT code for the band gap and the permittivities, and pydefect 0.10.1 for the correction", "known_error": "Twelve levels of V to Ni in five semiconductors, none an oxide or halide, lay 0.2 eV too near the valence band on average and up to 0.75; those tests had no larger supercell and no relaxation in the hybrid. This method failed a later check on 3d metals on a host atom's site, though it would have passed without the cases in Ge. It missed 10 of 29 measured levels, and we allowed at most a fifth. With each missed one put at a band edge, it was off by 22% of the gap on average, and a guess of mid-gap by 22%. That leaves out 16 more, which it hadn't settled or hadn't been run for. Of the 14 in hosts other than Ge it missed 1, and was off by 9%, against that guess's 22%."}, "notes": ["Charges from +2 to −4 were calculated, in a supercell of 84 atoms whose images lie 10.9 Å apart. There, at one mean-value k-point, away from Γ, VASP relaxed 45 defect structures with PBEsol, and then, with r²SCAN, the best at each charge that the defect held. A relaxation stops, often at its first step in the second functional, once it is predicted to gain under 4 meV more in the first or 8 meV in the second, and that gain is counted. One that runs out of steps may have up to 50 meV left. The size correction (after Kumagai and Oba) uses a static permittivity of 4.9 to 8.8 by axis.", "Only the nearest neighbours are listed, so longer bonds may be left out.", "The remaining notes are on the crystal's structure and ground state.", "The gap in r²SCAN is typically 20 to 30% too narrow, by our tests."], "caution": "Some of these results are doubtful; see the notes after them.", "values": {"host_band_gap_eV": 5.79, "stable_charges": [2, 1, 0, -1, -2, -3, -4], "transition_levels": [{"charges": "+2/+1", "above_valence_band_eV": 0.12, "below_conduction_band_eV": 5.67}, {"charges": "+1/0", "above_valence_band_eV": 1.64, "below_conduction_band_eV": 4.15}, {"charges": "0/-1", "above_valence_band_eV": 3.98, "below_conduction_band_eV": 1.82}, {"charges": "-1/-2", "above_valence_band_eV": 3.99, "below_conduction_band_eV": 1.8}, {"charges": "-2/-3", "above_valence_band_eV": 5.64, "below_conduction_band_eV": 0.15}, {"charges": "-3/-4", "above_valence_band_eV": 5.7, "below_conduction_band_eV": 0.09}], "capture_of_a_carrier": {"charge_before": -1, "captures": "hole", "zero_phonon_line_eV": 3.98, "relaxation_energy_eV": 1.85, "mean_phonon_energy_meV": 71, "huang_rhys_factor": null, "classical_barrier_to_nonradiative_capture_eV": 0.61, "emission_peak_if_radiative_eV": 2.12, "emission_width_at_300_K_eV": 0.91}}, "structure": {"cell": {"a": 5.469, "b": 13.925, "c": 4.85}, "sites": [["Si", "8b", 0.0971, 0.2023, 0], ["C", "4a", 0, 0, 0.0489], ["N", "8b", 0.0286, 0.0856, 0.0551], ["N", "8b", 0.1257, 0.2281, 0.6543]], "relaxed_in": "r²SCAN", "starting_structure": "a calculated one from the Materials Project"}, "ground_state": {"method": "r²SCAN", "program": "our DFT code", "energy_above_hull_meV_per_atom": 85, "magnetic_order": "none"}, "notes_on_the_results": {"notes": ["VASP then relaxed the perfect cell and seven of the defect's structures in HSE06, on the same lattice. The perfect cell's atoms moved by up to 0.02 Å, which gained 0.03 eV, and the defect's structures were given the same moves beforehand. The valence-band top is the perfect cell's highest level, moved by r²SCAN's step from its k-point to the true top. The gap of 5.79 eV is HSE06's by our DFT code on r²SCAN's structure, plus the 0.02 eV by which relaxing widened it at the cell's k-point.", "With r²SCAN, VASP also relaxed the states that are stable or nearly so in a larger supercell, of 168 atoms whose images lie 13.9 Å apart, and corrected them likewise. That changed their energies by −0.25 eV at +2, −0.20 eV at +1, −0.04 eV at 0, −0.03 eV at −1, +0.01 eV at −2, +0.01 eV at −3 and −0.05 eV at −4. HSE06 wasn't run in that cell, and its energies at those charges are given the same changes. A still larger cell might move a level by up to as much again, either way.", "As the Fermi level rises through the gap, the defect's charge goes from +2 to +1, then 0, then −1, then −2, then −3, then −4. (+2/+1) lies 0.12 eV above the valence-band top and 5.67 eV below the conduction-band bottom. (+1/0) lies 1.64 eV above the valence-band top and 4.15 eV below the conduction-band bottom. (0/−1) lies 3.98 eV above the valence-band top and 1.82 eV below the conduction-band bottom. (−1/−2) lies 3.99 eV above the valence-band top and 1.80 eV below the conduction-band bottom. (−2/−3) lies 5.64 eV above the valence-band top and 0.15 eV below the conduction-band bottom. (−3/−4) lies 5.70 eV above the valence-band top and 0.09 eV below the conduction-band bottom.", "Counting from the valence-band top, the study from r²SCAN's energies, in HSE06's gap of 5.77 eV on r²SCAN's structure, has (+2/+1) at 0.57 eV; (+1/0) at 1.99 eV; (0/−1) at 3.66 eV; (−1/−2) at 4.20 eV; (−2/−3) at 5.18 eV.", "At a charge of +2, it has 2 N at 1.58 to 1.62 Å, where C had 2 N at 1.20 Å, and lies 1.2 Å off the site, and 2 N atoms have moved 0.8 to 1.0 Å towards the defect's site. At a charge of +1, with one unpaired electron and 74% of the atoms' spin on one Cr, it has 2 N at 1.61 to 1.66 Å, where C had 2 N at 1.20 Å, and lies 1.0 Å off the site, and 2 N atoms have moved 0.7 to 0.9 Å towards the defect's site. At a charge of 0, with two unpaired electrons and 84% of the atoms' spin on one Cr, it has 2 N at 1.65 Å, where C had 2 N at 1.20 Å, and lies 1.0 Å off the site. At a charge of −1, with one unpaired electron and 70% of the atoms' spin on one Cr, it has 2 N at 1.67 Å, where C had 2 N at 1.20 Å, and lies 1.1 Å off the site. At a charge of −2, with two unpaired electrons and 83% of the atoms' spin on one Cr, it has 2 N at 1.70 to 1.73 Å and 1 C at 1.99 Å, where C had 2 N at 1.20 Å, and lies 1.2 Å off the site.", "The defect's own relaxation in HSE06 gained 0.04 eV at +2, 0.04 eV at +1, 0.03 eV at 0, 0.08 eV at −1, 0.02 eV at −2, 0.02 eV at −3 and 0.04 eV at −4.", "At a charge of −1 the defect can capture a hole from the valence-band top, which frees 3.98 eV. The atoms then move, by 10.5 amu^½ Å in mass-weighted distance, and give 1.85 eV to phonons, so the emission peaks at 2.12 eV. Of that relaxation, 0.25 eV is the correction for the cell's size, mostly for the ions' polarisation beyond it. The motion and its forces are only those within the cell. By the forces that set off that motion, the phonons' mean energy is 71 meV, and so the Huang–Rhys factor is 26. That makes the band 0.85 eV wide at half its height in the cold, and 0.91 eV at 300 K. The two states' parabolas cross 0.61 eV up, which is the classical barrier to capture without light. Any error in HSE06's gap passes into these energies. Stiff modes rule the phonons' mean energy, and far softer ones the atoms' motion, so that Huang–Rhys factor can't be trusted. This isn't the light of a transition within Cr's own d or f shells, which wasn't calculated. In our one test, HSE06 put the emission of C in GaN 0.6 eV too low.", "At a charge of +2 at least one starting structure didn't settle, or rearranged the whole cell, and is left out. Where Cr has a partly filled d or f shell, its levels are less sure, since its starting structures and spins come from semilocal functionals, and a hybrid too can misplace such a shell. That near the valence-band top, and at so high a charge, (+2/+1) may not lie in the gap at all, given the error of the correction for the cell's size. That near the conduction-band bottom, and at so high a charge, (−2/−3) and (−3/−4) may not lie in the gap at all, given the error of the correction for the cell's size.", "In r²SCAN another spin lay about as low at a charge of −1. The hybrid may not have been run with that spin, so such a charge may be more stable than it seems here.", "The charges −1 and −3 are stable by 0.03 eV at most, which is within this method's error, so they may not all be stable. In the study in r²SCAN, the last electron at a charge of −3 and −4 is bound hardly more deeply, if at all, than one that traps itself in the perfect crystal, which gains 1.38 eV with its self-interaction avoided. So it may belong or pass to the host, and those charges may not be stable. HSE06 often makes so wide a gap too narrow, by a few tenths of an eV or, in the widest, by over 2 eV, so levels may lie further from one edge or both than is given, and one just inside the true gap may be missed.", "The functionals r²SCAN and HSE06 agree that this defect can turn positive (a donor level) or negative (an acceptor level), but not on its charges: in r²SCAN it is stable at a charge of +2, +1, 0, −1, −2 and −3; in HSE06 at +2, +1, 0, −1, −2, −3 and −4. A level counts here however deep it is, and needn't dope the crystal. The defect has no settled list of charges in DD-RSH-CAM. Of the levels that can be compared, (+2/+1) differs most: r²SCAN and HSE06 put it 10% and 2% of the way up their gaps, and differ by 8% of the gap. Levels that aren't settled in DD-RSH-CAM are left out of this comparison, and the functionals may differ more on those. These results aren't independent: each hybrid starts from r²SCAN's structures and spins and tries no other charge, and r²SCAN takes HSE06's band edges.", "Across a series of dopants on C's site in this crystal, r²SCAN, HSE06 and DD-RSH-CAM only partly agree on the trend of the levels that all three give as values. Among 9 dopants, 21 pairs of those levels have the same charges and lie at least 5% of the gap apart in some functional, and all three put 16 of these pairs in the same order. That leaves out any level that one of them doesn't settle, on which they may agree less. On whether a dopant can turn positive, negative, both or neither anywhere in the gap, they agree for 4 of the 6 whose stable charges all three give."]}, "run_times": {"this_property": ["Our DFT code, r²SCAN single point (14 atoms, 75 k-points): 8 s on 4 vCPUs (AMD EPYC).", "Our DFT code, HSE06 single point with band energies (14 atoms, 36 k-points, bands at 5 k-points): 26 s on 16 vCPUs (AMD EPYC).", "Our DFT code, r²SCAN single point with band energies (14 atoms, 144 k-points, bands at 4 k-points): 12 s on 4 vCPUs (AMD EPYC).", "Our DFT code, r²SCAN DFPT Γ-point phonons, permittivity and Born charges with their ground state (14 atoms, 75 k-points, further k-points of its own for the field's response): 12 s on 16 vCPUs (AMD EPYC).", "pydefect, finite-size charge corrections, 59 runs: 1 to 4 s each on 4 vCPUs, summing to 2.4 min.", "Its runs, timed or not, include those on the perfect crystal, and the semilocal search for the defect's structures."]}}